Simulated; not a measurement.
{"formula": "SrMgZn2Ga", "space_group": "I4mm", "property": "orbital make-up of the electronic states", "method": {"name": "r²SCAN, with Löwdin's projections of the states", "program": "our DFT code", "known_error": "In our tests on 61 crystals, our DFT code and VASP agreed within 0.05 eV on a centre and 1 point on a share nine times in ten, but another choice of orbitals often changes a share by 10 to 60% of itself, and typically moves a centre by 0.1 eV, or by 0.3 for an early metal's d and 0.7 for a metal's p."}, "notes": ["Our DFT code projects the states on free atoms' orbitals, made orthogonal by Löwdin's method, and our own script averages over energy, so counts and shares are approximate.", "A shell's centre is the mean energy of the middle 80% of its filled states, over all its element's atoms, and its marks are the means around their 10% and 90% points. Its count includes its share of the bonds, so a formally empty shell has one too.", "In our tests against measurement (in arXiv:1505.05245 and arXiv:2007.11150), r²SCAN put the d states of Zn and Cd 1.6 to 3.2 eV too high.", "Energies are from the Fermi level, and states are counted down to −17 eV. A shell may have gaps between its marks, so its centre is a mean and needn't be a level. Weight in a distant band can pull a mark far out, and the centre too.", "Densities of states are of both spins, and are converged to about 5%, except beside narrow peaks and in dips. Those at the Fermi level are averaged over about 0.1 eV, so beside a steep edge they take in its tail.", "The rest of the states lies in shells that aren't named, such as most elements' outer s, or in no orbital, as between the atoms. Most metals' empty p shells aren't projected on, so their neighbours' counts and shares take in part of that weight.", "The empty d shell of Sr is projected on for the shares, and not for the counts.", "The d shell of Sr is wide enough to take in part of the neighbours' states, so its weight at the Fermi level can be too high."], "values": {"filled_shells": {"Zn 3d": {"electrons_per_atom": 10.0, "centre_eV": -7.34, "lower_mark_eV": -7.6, "upper_mark_eV": -7.2}, "Ga 4s": {"electrons_per_atom": 1.6, "centre_eV": -6.25, "lower_mark_eV": -8.4, "upper_mark_eV": -2.4}, "Ga 4p": {"electrons_per_atom": 3.6, "centre_eV": -2.12, "lower_mark_eV": -5.3, "upper_mark_eV": -0.4}}, "states_at_the_fermi_level_per_eV_per_atom": 0.44, "mean_states_per_eV_per_atom_in_ranges_from_the_fermi_level": {"−1.5 to 0 eV": 0.47, "−0.3 to 0 eV": 0.5, "0 to 0.3 eV": 0.39, "0 to 1.5 eV": 0.33}, "shares_at_the_fermi_level_percent": {"Sr 4d": 34, "Ga 4p": 25, "Ga 4s": 2, "Zn 3d": 1, "the rest": 38}, "states_at_the_fermi_level_per_eV_per_atom_of_its_element": {"Sr 4d": 0.76, "Zn 3d": 0.009, "Ga 4s": 0.04, "Ga 4p": 0.56}}, "structure": {"cell": {"a": 4.476, "c": 11.07}, "sites": [["Sr", "2a", 0, 0, 0], ["Mg", "2a", 0, 0, 0.3728], ["Zn", "4b", 0, 0.5, 0.2334], ["Ga", "2a", 0, 0, 0.6208]], "relaxed_in": "r²SCAN", "starting_structure": "a calculated one from the Open Quantum Materials Database"}, "ground_state": {"method": "r²SCAN", "program": "our DFT code", "energy_above_hull_meV_per_atom": 101, "magnetic_order": "none"}, "notes_on_the_results": {"notes": ["Within 1.5 eV of the Fermi level the density of states, per eV and atom and averaged over about 0.1 eV, is highest (0.55) at −0.40 eV. Within 1.5 eV of the Fermi level it is lowest (0.28) at +0.95 eV."]}, "run_times": {"this_property": ["Our DFT code, r²SCAN single point with density of states, 2 runs (5 atoms, 9×9×9 k-mesh, 16×16×16 k-mesh for the density of states): 37 to 38 s each on 4 vCPUs (AMD EPYC).", "Of these, the runs added for the analysis of the shells (methods run: r²SCAN) used 2.5 vCPU-minutes.", "Of these, the runs added for the analysis of the Fermi level (methods run: r²SCAN) used 2.5 vCPU-minutes.", "A calculation may also rest on runs that weren't added for it."]}}